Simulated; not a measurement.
{"formula": "La2RhGa12", "space_group": "P4/nbm", "property": "relaxed structure and formation energy", "method": {"name": "r²SCAN", "program": "dft", "known_error": "On alloys and other crystals with few anions or none in our tests, it missed measured formation enthalpies by 0.05 eV per atom and volumes by 1.5% on average. Its competing phases and elements may have used any of our builds. Put on one zero, their energies agreed within 0.13 meV per atom in nine of ten, but about one magnetic run in fifty ended in another state."}, "notes": ["The hull is built from a list of measured and predicted phases of these elements, in the same method. Most of those were relaxed by a learned potential and then loosely by DFT, which in a few left the potential's cell as it was.", "In our tests the cohesive energies of 22 transition metals missed by 0.4 eV per atom on average, and a compound carries its elements' errors in proportion.", "The states at the Fermi level are averaged over about 0.1 eV.", "A label such as Ga1 counts that element's sites, in the structure's order.", "The formation energy is relative to double hcp La, fcc Rh and α-Ga.", "Our list of phases has no other structure of this formula, so none was compared."], "values": {"formation_energy_eV_per_atom": -0.525, "energy_above_hull_meV_per_atom": 3, "cohesive_energy_eV_per_atom": 3.68, "band_gap_eV": 0.0, "states_at_fermi_level_per_eV_per_atom": 0.18, "unenhanced_sommerfeld_coefficient_mJ_per_K2_per_mol_of_atoms": 0.43, "density_g_per_cm3": 6.93, "volume_Å3_per_atom": 19.45, "magnetic_order": "none", "dimensions_of_bonding": 3, "is_polar": false, "nearest_neighbours_Å": {"Ga–Ga": 2.46, "Rh–Ga": 2.53, "La–Ga": 3.19}, "neighbours": {"La": "14 Ga at 3.19 to 3.41 Å", "Rh": "8 Ga (4 at 2.53 and 4 at 2.54 Å) [cube]", "Ga1": "5 Ga (1 at 2.46 and 4 at 2.65 Å) and 4 La at 3.19 Å", "Ga2": "5 Ga (1 at 2.46 and 4 at 2.58 Å) and 4 La at 3.41 Å", "Ga3": "2 Rh at 2.53 and 2.54 Å, 7 Ga (2 at 2.65, 1 at 2.67 and 4 at 3.05 Å) and 2 La at 3.29 Å", "Ga4": "10 Ga (3 at 2.47 to 2.58 and 7 at 3.11 to 3.45 Å) and 1 La at 3.35 Å"}, "shortest_distances_of_other_pairs_Å": {"La–Rh": 3.82}, "lowest_mixture_of_other_formulas": [{"formula": "La2RhGa10", "space_group": "I4/mmm", "share_of_atoms": 0.867, "formation_energy_eV_per_atom": -0.608, "structure_is_by_analogy": true}, {"formula": "Ga", "share_of_atoms": 0.133}], "energy_above_that_mixture_meV_per_atom": 3}, "structure": {"origin_choice": 2, "cell": {"a": 6.096, "c": 15.699}, "sites": [["La", "4h", 0.75, 0.25, 0.2432], ["Rh", "2c", 0.75, 0.25, 0], ["Ga", "4g", 0.25, 0.25, 0.1829], ["Ga", "4g", 0.25, 0.25, 0.3399], ["Ga", "8m", -0.0002, 0.0002, 0.0851], ["Ga", "8m", 0.0502, 0.9498, 0.4263]], "relaxed_in": "r²SCAN", "before_relaxation": {"source": "a calculated one from the Alexandria database", "space_group": "P4/nbm", "origin_choice": 2, "cell": {"a": 6.151, "c": 15.755}, "sites": [["La", "4h", 0.75, 0.25, 0.2425], ["Rh", "2c", 0.75, 0.25, 0], ["Ga", "4g", 0.25, 0.25, 0.1868], ["Ga", "4g", 0.25, 0.25, 0.3457], ["Ga", "8m", 0, 0, 0.0861], ["Ga", "8m", 0.0777, 0.9223, 0.4315]]}}, "notes_on_the_results": {"notes": ["DFT reaches this structure both by itself and after a learned potential has taken the relaxation's first steps. No distortion of lower symmetry was looked for, except any that an order of spins or orbitals brings, so the crystal may be unstable against one.", "The relaxed crystal is itself among the listed phases, one from Alexandria.", "No moments survive from a start with parallel spins."]}, "run_times": {"relaxation_and_ground_state": ["The learned potential PET-MAD, first guess at the structure, which DFT may not use (30 atoms): 19 s on 4 vCPUs (AMD EPYC).", "r²SCAN single point, 3 runs (30 atoms): from 21 s (64 k-points, light settings) to 42 s (16 k-points, spin-polarised) on 4 vCPUs, summing to 86 s.", "r²SCAN single point, 2 runs (30 atoms): 15 s (144 k-points) and 15 s (64 k-points, spin-polarised, light settings) on 16 vCPUs (Intel Xeon).", "r²SCAN relaxation, 3 runs (30 atoms): from 19 s (32 k-points, 4 steps) to 38 s (72 k-points, 7 steps) on 16 vCPUs (Intel Xeon), summing to 84 s.", "r²SCAN single point with band energies (30 atoms, 100 k-points, bands at 63 k-points): 34 s on 16 vCPUs (Intel Xeon).", "Together these used 46 vCPU-minutes."]}}